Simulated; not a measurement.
{"formula": "RbK2HgF6", "space_group": "P2_1/c", "property": "altermagnetism and spin splitting", "method": {"name": "r²SCAN", "program": "dft", "known_error": "Its classing of a given order agreed with a second analysis for all 137 antiferromagnets in our tests, so it is as sure as the calculated order and structure."}, "notes": ["These values belong to the calculated collinear order, which may well not be the real one, and another order would have others.", "The values leave out spin–orbit coupling.", "The remaining notes are on the crystal's structure and ground state.", "r²SCAN can choose the wrong magnetic order, or give one to a crystal that really has none."], "caution": "Some of these results are doubtful; see the notes after them.", "values": {"is_altermagnet": false, "largest_spin_moment_within_a_sphere_μB": 0.34, "best_other_order_less_best_altermagnet_meV_per_magnetic_atom": -0.7}, "structure": {"cell": {"a": 6.36, "b": 6.805, "c": 10.632, "beta": 123.36}, "sites": [["Rb", "2a", 0, 0, 0], ["K", "4e", 0.2083, 0.0512, 0.7339], ["Hg", "2d", 0.5, 0, 0.5], ["F", "4e", 0.1967, 0.1641, 0.4703], ["F", "4e", 0.2099, 0.7371, 0.3906], ["F", "4e", 0.4212, 0.0924, 0.2898]], "relaxed_in": "r²SCAN", "starting_structure": "a calculated one from the Alexandria database"}, "ground_state": {"method": "r²SCAN", "program": "dft", "energy_above_hull_meV_per_atom": 14, "magnetic_order": "antiferromagnetic", "kind_of_order_is_decided_in_this_method": false}, "notes_on_the_results": {"notes": ["In the calculated order, spins are parallel out to 6.31 Å, and opposed in all of the Hg–Hg pairs at 6.36 Å and in all at 6.57 Å. The real crystal's pattern can be another.", "It isn't an altermagnet, since a translation takes one spin's atoms to the other's, which makes the two spins' bands the same at every k-point. Of the orders that were searched, the best altermagnet lies within 1 meV per Hg of it, which is too close to rank. That compares the best order of each sort on the structure and k-points of the search's rougher runs, and so leaves out what each gains by relaxing.", "The remaining notes are on the crystal's structure and ground state.", "The magnetic order is undecided, since the lowest states are too close to rank with confidence.", "The gap depends on the order: in r²SCAN and on the same k-points, another state, with a net moment of 1.0 μB per formula unit, has a gap that is 0.11 eV narrower.", "In r²SCAN, a gap as narrow as this crystal's is often half the real one, or less."]}}